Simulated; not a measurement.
{"formula": "Fe6O7F5", "space_group": "C2", "property": "magnetic ground state among collinear orders", "method": {"name": "r²SCAN+U (U = 2.5 eV on Fe)", "program": "dft", "known_error": "On oxides and halides with a U in our tests, it told rightly whether a magnet has a net moment or is an antiferromagnet in 158 of 184, missed measured ordered moments by 0.3 μB on average, and gave an order to 10 of 11 that really have none. Its competing phases and elements may have used any of our builds. Put on one zero, their energies agreed within 0.13 meV per atom in nine of ten, but about one magnetic run in fifty ended in another state."}, "notes": ["The moments are spins alone, and a site's is that within a sphere whose radius is about 0.4 of its atom's shortest bond.", "A label such as Fe1 counts that element's sites, in the structure's order.", "In our tests on oxides, the gap in r²SCAN with a U missed measured ones by 0.5 eV on average, and was about as often too wide as too narrow."], "caution": "Some of these results are doubtful; see the notes after them.", "values": {"magnetic_order": "ferrimagnetic", "kind_of_order_is_decided_in_this_method": true, "net_moment_μB_per_formula_unit": 1.0, "magnetisation_T": 0.059, "site_moments_μB": {"Fe1": 3.86, "Fe2": -3.34, "Fe3": 3.91, "Fe4": -3.84, "O2": -0.05, "O4": 0.11, "F1": -0.04, "F2": 0.1, "F3": 0.07}, "list_of_orders": [{"order": "the ground state's order (spins opposed in none of the Fe2–Fe4 pairs at 2.93 Å, none of the Fe1–Fe3 pairs at 3.01 Å, all of the Fe1–Fe4 pairs at 3.38 Å, all of the Fe2–Fe3 pairs at 3.53 Å, all at 3.57 Å and all of the Fe1–Fe4 pairs at 3.81 Å)", "energy_meV_per_magnetic_atom": -160}, {"order": "spins opposed in all of the Fe2–Fe4 pairs at 2.93 Å, none of the Fe1–Fe3 pairs at 3.01 Å, all of the Fe1–Fe4 pairs at 3.38 Å, none of the Fe2–Fe3 pairs at 3.53 Å, none at 3.57 Å and all of the Fe1–Fe4 pairs at 3.81 Å", "energy_meV_per_magnetic_atom": -150}, {"order": "spins opposed in all of the Fe2–Fe4 pairs at 2.93 Å, half of the Fe1–Fe3 pairs at 3.01 Å, all of the Fe1–Fe4 pairs at 3.38 Å, half of the Fe2–Fe3 pairs at 3.53 Å, half at 3.57 Å and all of the Fe1–Fe4 pairs at 3.81 Å", "energy_meV_per_magnetic_atom": -122}, {"order": "parallel spins", "energy_meV_per_magnetic_atom": 0}]}, "structure": {"cell": {"a": 9.09, "b": 6.402, "c": 7.495, "beta": 115.72}, "sites": [["Fe", "2a", 0, 0, 0], ["Fe", "2b", 0, 0.0325, 0.5], ["Fe", "4c", 0.1599, 0.5352, 0.6804], ["Fe", "4c", 0.1893, 0.539, 0.1497], ["O", "2a", 0, 0.7109, 0], ["O", "4c", 0.1515, 0.228, 0.6583], ["O", "4c", 0.1524, 0.8397, 0.6598], ["O", "4c", 0.227, 0.0282, 0.0395], ["F", "2a", 0, 0.3232, 0], ["F", "4c", 0.074, 0.5312, 0.3737], ["F", "4c", 0.1082, 0.0323, 0.2992]], "relaxed_in": "r²SCAN+U (U = 2.5 eV on Fe)", "starting_structure": "a calculated one from the Materials Project"}, "ground_state": {"method": "r²SCAN+U", "program": "dft", "energy_above_hull_meV_per_atom": 48}, "notes_on_the_results": {"notes": ["By their coarse meshes of k-points, the list's energies can be several meV off.", "Spins are parallel out to 3.19 Å, and opposed in all of the Fe1–Fe4 pairs at 3.35 Å and in all of the Fe3–Fe4 pairs at 3.41 Å.", "This is the lowest state found from 30 collinear starts. The list's distances and energies, per Fe, are from rougher runs with fewer k-points, on the structure relaxed from parallel spins. With the two compared states relaxed and with the full k-points, this state lies 169 meV per Fe below parallel spins. The list leaves out further states, from −119 up.", "The electrons with a U may settle in several states, and this is the lowest that a search found in this cell."]}}